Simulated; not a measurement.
{"formula": "Ti4Pd3Au2", "space_group": "C2/m", "property": "orbital make-up of the electronic states", "method": {"name": "r²SCAN, with Löwdin's projections of the states", "program": "our DFT code", "known_error": "In our tests on 61 crystals, our DFT code and VASP agreed within 0.05 eV on a centre and 1 point on a share nine times in ten, but another choice of orbitals often changes a share by 10 to 60% of itself, and typically moves a centre by 0.1 eV, or by 0.3 for an early metal's d and 0.7 for a metal's p."}, "notes": ["Our DFT code projects the states on free atoms' orbitals, made orthogonal by Löwdin's method, and our own script averages over energy, so counts and shares are approximate.", "A shell's centre is the mean energy of the middle 80% of its filled states, over all its element's atoms, and its marks are the means around their 10% and 90% points. Its count includes its share of the bonds, so a formally empty shell has one too.", "Energies are from the Fermi level, and states are counted down to −12 eV, or −17 for Ti 3d. A shell may have gaps between its marks, so its centre is a mean and needn't be a level. Weight in a distant band can pull a mark far out, and the centre too.", "Densities of states are of both spins, and are converged to about 5%, except beside narrow peaks and in dips. Those at the Fermi level are averaged over about 0.1 eV, so beside a steep edge they take in its tail.", "The rest of the states lies in shells that aren't named, such as most elements' outer s, or in no orbital, as between the atoms. Most metals' empty p shells aren't projected on, so their neighbours' counts and shares take in part of that weight.", "These states are calculated without spin–orbit coupling, which would split Au 5d.", "The remaining notes are on the crystal's structure and ground state.", "r²SCAN can give a metal moments that are too large, or that the real one lacks, and can choose the wrong order."], "structure": {"cell": {"a": 8.882, "b": 4.034, "c": 8.394, "beta": 107.64}, "sites": [["Ti", "4i", 0.0186, 0, 0.3426], ["Ti", "4i", 0.3382, 0, 0.118], ["Pd", "2a", 0, 0, 0], ["Pd", "4i", 0.3379, 0, 0.4423], ["Au", "4i", 0.3265, 0, 0.7852]], "relaxed_in": "r²SCAN", "starting_structure": "a calculated one from the Alexandria database"}, "values": {"filled_shells": {"Ti 3d": {"electrons_per_atom": 2.8, "centre_eV": -1.76, "lower_mark_eV": -5.2, "upper_mark_eV": -0.2}, "Pd 4d": {"electrons_per_atom": 9.2, "centre_eV": -3.46, "lower_mark_eV": -5.3, "upper_mark_eV": -2.0}, "Au 5d": {"electrons_per_atom": 9.5, "centre_eV": -5.42, "lower_mark_eV": -6.1, "upper_mark_eV": -3.2}}, "states_at_the_fermi_level_per_eV_per_atom": 0.64, "mean_states_per_eV_per_atom_in_ranges_from_the_fermi_level": {"−1.5 to 0 eV": 0.78, "−0.3 to 0 eV": 0.77, "0 to 0.3 eV": 0.65, "0 to 1.5 eV": 0.94}, "shares_at_the_fermi_level_percent": {"Ti 3d": 69, "Pd 4d": 10, "Au 5d": 4, "the rest": 17}, "states_at_the_fermi_level_per_eV_per_atom_of_its_element": {"Ti 3d": 1.0, "Pd 4d": 0.19, "Au 5d": 0.11}}, "ground_state": {"method": "r²SCAN", "program": "our DFT code", "energy_above_hull_meV_per_atom": 49, "magnetic_order": "antiferromagnetic"}, "repeats": [{"of": "the analysis of the shells", "report": ["Our own script projected VASP's r²SCAN states of our DFT code's structure on free atoms' orbitals, made orthogonal by Löwdin's method, so counts and shares are approximate.", "Filled states per atom, of the shells that this analysis covers, with their centre, and in brackets their mean energies around the 10% and the 90% mark: Ti 3d, 2.8 electrons at −1.75 eV (−5.24 to −0.24); Pd 4d, 9.2 electrons at −3.45 eV (−5.31 to −2.02); Au 5d, 9.5 electrons at −5.45 eV (−6.13 to −3.22).", "Energies are from the Fermi level, and states are counted down to −12 eV, or −17 for Ti 3d. A shell may have gaps between its marks, and a little weight in a distant band can pull either one far out."]}, {"of": "the analysis of the Fermi level", "report": ["Our own script projected VASP's r²SCAN states of our DFT code's structure on free atoms' orbitals, made orthogonal by Löwdin's method, so counts and shares are approximate.", "States at the Fermi level, per eV and per atom of each element: Ti 3d 0.992, Pd 4d 0.196 and Au 5d 0.103. So the states there are 69% Ti 3d, 10% Pd 4d, 4% Au 5d and 17% in other orbitals.", "All the states, of both spins, per eV and atom: 0.640 at the Fermi level. Below it they average 0.761 over 0.3 eV and 0.784 over 1.5 eV, and above it 0.654 and 0.937.", "Within 1.5 eV of the Fermi level, and averaged over about 0.1 eV, that density is highest (1.27) at +0.95 eV. It is lowest (0.56) at the lower end of that range."]}], "notes_on_the_results": {"notes": ["Within 1.5 eV of the Fermi level the density of states, per eV and atom and averaged over about 0.1 eV, is highest (1.27) at +0.95 eV. Within 1.5 eV of the Fermi level it is lowest (0.56) at the lower end of that range."]}, "run_times": {"this_property": ["Our DFT code, r²SCAN single point with density of states (18 atoms, 324 k-points, 2,312-point k-mesh for the density of states, spin-polarised): 6.4 min on 16 vCPUs (Intel Xeon)."]}}